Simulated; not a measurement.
{"formula": "LiTlS2", "space_group": "Pna2_1", "property": "relaxed structure and formation energy", "method": {"name": "r²SCAN", "program": "dft", "known_error": "On compounds other than oxides and halides in our tests, it missed measured formation enthalpies by 0.06 eV per atom and volumes by 1.6% on average. Its competing phases and elements may have used any of our builds. Put on one zero, their energies agreed within 0.13 meV per atom in nine of ten, but about one magnetic run in fifty ended in another state."}, "notes": ["A learned potential took the relaxation's first steps, and DFT finished it. No distortion of lower symmetry was looked for, except any that an order of spins or orbitals brings, so the crystal may be unstable against one.", "The values with spin–orbit coupling rest on a further run, with no atom moved. All the others leave it out.", "The hull is built from a list of measured and predicted phases of these elements, in the same method. Most of those were relaxed by a learned potential and then loosely by DFT, which in a few left the potential's cell as it was.", "Without spin–orbit coupling, which lowers free atoms of Tl, Pb, Bi and Po, the cohesive energy is too high.", "A label such as S1 counts that element's sites, in the structure's order.", "The formation energy is relative to bcc Li, hcp Tl and orthorhombic S₈.", "Our list of phases has no other structure of this formula, so none was compared.", "The gap in r²SCAN is typically 20 to 30% too narrow, by our tests."], "values": {"formation_energy_eV_per_atom": -0.76, "energy_above_hull_meV_per_atom": 0, "cohesive_energy_eV_per_atom": 3.15, "band_gap_eV": 1.64, "gap_is_direct": true, "least_direct_gap_eV": 1.64, "density_g_per_cm3": 4.8, "volume_Å3_per_atom": 23.83, "magnetic_order": "none", "formation_energy_with_spin_orbit_eV_per_atom": -0.755, "band_gap_with_spin_orbit_eV": 1.63, "least_direct_gap_with_spin_orbit_eV": 1.63, "dimensions_of_bonding": 3, "is_polar": true, "nearest_neighbours_Å": {"Li–S": 2.44, "Tl–S": 2.54}, "neighbours": {"Li": "4 S (3 at 2.44 and 1 at 2.45 Å) [LiS₄ tetrahedron]", "Tl": "4 S (2 at 2.54 and 2 at 2.55 Å) [TlS₄ tetrahedron]", "S1": "2 Li at 2.44 and 2.45 Å and 2 Tl at 2.54 and 2.55 Å", "S2": "2 Li at 2.44 Å and 2 Tl at 2.54 and 2.55 Å"}, "lowest_mixture_of_other_formulas": [{"formula": "Li2S", "space_group": "Fm-3m", "share_of_atoms": 0.375, "formation_energy_eV_per_atom": -1.511, "structure_is_from": "the Materials Project"}, {"formula": "Tl2S5", "space_group": "P2_12_12_1", "share_of_atoms": 0.375, "formation_energy_eV_per_atom": -0.201, "structure_is_from": "the Materials Project"}, {"formula": "Tl4S3", "space_group": "P2_1/c", "share_of_atoms": 0.25, "formation_energy_eV_per_atom": -0.382, "structure_is_from": "the Materials Project"}], "energy_above_that_mixture_meV_per_atom": -23}, "structure": {"cell": {"a": 7.056, "b": 8.145, "c": 6.635}, "sites": [["Li", "4a", 0.0855, 0.1242, 0], ["Tl", "4a", 0.0834, 0.6249, 0.0015], ["S", "4a", 0.0789, 0.1177, 0.3683], ["S", "4a", 0.0865, 0.6336, 0.3862]], "relaxed_in": "r²SCAN", "before_relaxation": {"source": "a calculated one from the Alexandria database", "space_group": "Pna2_1", "cell": {"a": 7.119, "b": 8.211, "c": 6.692}, "sites": [["Li", "4a", 0.0863, 0.1241, 0], ["Tl", "4a", 0.0837, 0.625, 0.0021], ["S", "4a", 0.0783, 0.1171, 0.3685], ["S", "4a", 0.0862, 0.634, 0.3869]]}}, "notes_on_the_results": {"notes": ["Through its 4 S, Li shares corners with 4 Li (Li–S–Li 113 to 114°) and 8 Tl. Through its 4 S, Tl shares corners with 8 Li and 4 Tl (Tl–S–Tl 106°).", "The relaxed crystal is itself among the listed phases, one built by analogy with a form of LiInS₂.", "No moments survive from a start with parallel spins.", "The band gap is direct, at Γ."]}, "run_times": {"relaxation_and_ground_state": ["The learned potential PET-MAD, first guess at the structure, which DFT may not use (16 atoms): 13 s on 4 vCPUs (AMD EPYC).", "r²SCAN single point, 3 runs (16 atoms): from 16 s (3×3×3 k-mesh) to 42 s (96 k-points) on 4 vCPUs (Intel Xeon), summing to 93 s.", "r²SCAN relaxation (16 atoms, 36 k-points, 4 steps): 15 s on 16 vCPUs (Intel Xeon).", "r²SCAN single point with band energies (16 atoms, 36 k-points, bands at 66 k-points): 26 s on 16 vCPUs (Intel Xeon).", "r²SCAN single point with band energies (16 atoms, 36 k-points, bands at 4 k-points): 22 s on 4 vCPUs (Intel Xeon).", "r²SCAN+SOC single point with band energies (16 atoms, 3×3×3 k-mesh, bands at 11 k-points): 15 s on 16 vCPUs (Intel Xeon).", "Together these used 23 vCPU-minutes."]}}